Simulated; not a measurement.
{"formula": "K6H2I3Br", "space_group": "C2/m", "property": "electric field gradients and quadrupole couplings", "method": {"name": "r²SCAN+rVV10", "program": "dft", "known_error": "In our tests on 74 crystals, 83 quadrupole couplings of various elements lay typically 10% from the measured ones, and within 25% four times in five, though small ones can be far off."}, "notes": ["The gradients are for atoms at rest. Vzz is the tensor's principal value of largest size. A coupling is the size of eQVzz/h, for the isotope's tabulated quadrupole moment Q (Stone, IAEA, INDC(NDS)-0833, 2021). A site's number counts its element's sites in the structure's order.", "Spin–orbit coupling is left out, which can move the gradients at and beside I. In our tests it moved some heavy elements' by next to nothing, and Bi's in Bi₂Se₃ by over half.", "Our tests had no ²H.", "The remaining notes are on the crystal's structure and ground state.", "The gap in r²SCAN+rVV10 is typically 20 to 30% too narrow, by our tests."], "values": {"sites": {"K1": {"Vzz_1e21_V_per_m2": -0.5, "asymmetry": 0.51, "isotope": "39K", "quadrupole_coupling_size_MHz": 0.724, "highest_NQR_line_MHz": 0.377}, "K2": {"Vzz_1e21_V_per_m2": -0.55, "asymmetry": 0.41, "isotope": "39K", "quadrupole_coupling_size_MHz": 0.799, "highest_NQR_line_MHz": 0.41}, "H": {"Vzz_1e21_V_per_m2": -0.017, "asymmetry": 0.41, "isotope": "2H", "quadrupole_coupling_size_MHz": 0.0012, "highest_NQR_line_MHz": 0.001}, "I1": {"Vzz_1e21_V_per_m2": 7.06, "asymmetry": 0.78, "isotope": "127I", "quadrupole_coupling_size_MHz": 118, "highest_NQR_line_MHz": 32.2}, "I2": {"Vzz_1e21_V_per_m2": 6.92, "asymmetry": 0.42, "isotope": "127I", "quadrupole_coupling_size_MHz": 115, "highest_NQR_line_MHz": 33.5}, "Br": {"Vzz_1e21_V_per_m2": -4.3, "asymmetry": 0.01, "Vzz_axis": "at 59° to its shortest bond (to K)", "isotope": "79Br", "quadrupole_coupling_size_MHz": 32.1, "highest_NQR_line_MHz": 16.0}}}, "structure": {"cell": {"a": 8.002, "b": 13.816, "c": 8.079, "beta": 109.4}, "sites": [["K", "4i", 0.2167, 0, 0.2077], ["K", "8j", 0.2462, 0.3237, 0.2151], ["H", "4g", 0, 0.167, 0], ["I", "2c", 0, 0, 0.5], ["I", "4h", 0, 0.3402, 0.5], ["Br", "2b", 0, 0.5, 0]], "relaxed_in": "r²SCAN+rVV10", "starting_structure": "a calculated one from the Alexandria database"}, "ground_state": {"method": "r²SCAN+rVV10", "program": "dft", "energy_above_hull_meV_per_atom": 48, "magnetic_order": "none"}, "notes_on_the_results": {"notes": ["By Löwdin's projections, Br's p orbital along the axis of Vzz holds 1.94 electrons, and the two across it 1.92 each on average. These counts move charge from anions to cations, so they compare only between sites with like neighbours, and to about 0.03 electron. In our tests an imbalance of under 0.2 electron followed the gradient poorly."]}, "run_times": {"this_property": ["r²SCAN+rVV10 single point with electric field gradients (12 atoms, 96 k-points): 14 s on 16 vCPUs (Intel Xeon).", "r²SCAN+rVV10 single point (12 atoms, 96 k-points): 7 s on 16 vCPUs (AMD EPYC).", "Together these used 5.6 vCPU-minutes."]}}